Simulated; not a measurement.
{"formula": "Ti2Ge3Si", "space_group": "Pmma", "property": "pair of antisites", "of": {"defect": "Ge and Si on each other's sites", "charge": 0}, "method": {"name": "r²SCAN supercell, relaxed in a fixed cell", "program": "dft", "known_error": "It wasn't checked against measurement; in seven tests a larger cell changed it by up to 0.34 eV, and may change it by more where the two atoms aren't neighbours or leave their sites."}, "notes": ["Two nearby atoms of unlike elements, from among Ge, Si and Ti, were exchanged in a supercell of 96 atoms that repeats every 10.3 Å, and all atoms were relaxed in the fixed cell.", "An element's sites are numbered in the order in which the structure lists them."], "values": {"energy_to_exchange_two_nearby_atoms_eV": -0.08}, "structure": {"cell": {"a": 3.639, "b": 3.61, "c": 14.252}, "sites": [["Ti", "2e", 0.25, 0, 0.1079], ["Ti", "2f", 0.25, 0.5, 0.6076], ["Ge", "2e", 0.25, 0, 0.4379], ["Ge", "2e", 0.25, 0, 0.7497], ["Ge", "2f", 0.25, 0.5, 0.9379], ["Si", "2f", 0.25, 0.5, 0.2499]], "relaxed_in": "r²SCAN", "starting_structure": "an ordered model of a disordered alloy, made by putting other elements into a structure from the Materials Project or the Crystallography Open Database and relaxing it with the learned potential PET-OMat"}, "ground_state": {"method": "r²SCAN", "program": "dft", "energy_above_hull_meV_per_atom": 54, "magnetic_order": "none"}, "notes_on_the_results": {"notes": ["The cheapest pair is Ge2–Si (2.56 Å), whose exchange takes −0.08 eV. Since that is below zero, the crystal is lower with some atoms exchanged than in this order.", "The mean distance to the atoms that were nearest to each site goes from 2.64 to 2.61 Å with Si on Ge2's site (4 Ti, 1 Ge and 3 Si, which end at 2.49 to 2.73 Å) and from 2.64 to 2.67 Å with Ge on Si's site (4 Ti, 1 Si and 3 Ge, which end at 2.56 to 2.76 Å).", "A learned potential (PET-OMat) gave DFT its first guesses, and found no other low minimum by pushing the atoms around this pair, leaving aside any in which it goes back. Also relaxed: Ge1–Si (3.23 Å), 0.18 eV higher; Ge3–Si (3.24 Å), 0.18 eV higher. That comparison is only on the relaxation's coarser k-points. Further pairs were relaxed only with that potential, which puts Ge1–Ti2 (2.64 Å), Si–Ti2 (2.73 Å), Ge3–Ti1 (2.64 Å) and 7 more higher, though it can misrank them."]}, "run_times": {"this_property": ["The learned potential PET-OMat, relaxations of a supercell with an antisite pair (96 atoms, 13 defect positions): 38 s on 16 vCPUs (AMD EPYC).", "r²SCAN relaxation in a fixed cell, 4 runs (96 atoms, 16 k-points): from 76 s to 2.5 min (both of those: 4 steps) on 16 vCPUs (AMD EPYC), summing to 7.2 min.", "r²SCAN single point, 8 runs: from 13 s (12 atoms, 864 k-points) to 7.3 min (96 atoms, 108 k-points) on 16 vCPUs (AMD EPYC), summing to 25 min.", "r²SCAN single point (12 atoms, 128 k-points): 8 s on 4 vCPUs (AMD EPYC).", "Together these used 8.8 vCPU-hours.", "Its runs, timed or not, include those on the perfect crystal."]}}